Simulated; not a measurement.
{"formula": "La4NS3", "space_group": "I4/mmm", "property": "electric field gradients and quadrupole couplings", "method": {"name": "r²SCAN", "program": "dft", "known_error": "In our tests on 74 crystals, 83 quadrupole couplings of various elements lay typically 10% from the measured ones, and within 25% four times in five, though small ones can be far off."}, "notes": ["The gradients are for atoms at rest. Vzz is the tensor's principal value of largest size. A coupling is the size of eQVzz/h, for the isotope's tabulated quadrupole moment Q (Stone, IAEA, INDC(NDS)-0833, 2021). A site's number counts its element's sites in the structure's order."], "structure": {"cell": {"a": 5.792, "c": 11.436}, "sites": [["La", "4c", 0, 0.5, 0], ["La", "4e", 0, 0, 0.2212], ["N", "2a", 0, 0, 0], ["S", "2b", 0, 0, 0.5], ["S", "4d", 0, 0.5, 0.25]], "relaxed_in": "r²SCAN", "starting_structure": "a calculated one from the Open Quantum Materials Database"}, "values": {"sites": {"La1": {"Vzz_1e21_V_per_m2": 3.01, "asymmetry": 0.33, "isotope": "139La", "quadrupole_coupling_size_MHz": 15.0, "highest_NQR_line_MHz": 3.18}, "La2": {"Vzz_1e21_V_per_m2": -2.94, "asymmetry": 0.0, "isotope": "139La", "quadrupole_coupling_size_MHz": 14.7, "highest_NQR_line_MHz": 3.14}, "N": {"Vzz_1e21_V_per_m2": -3.48, "asymmetry": 0.0, "Vzz_axis": "along c (towards a neighbouring La)", "isotope": "14N", "quadrupole_coupling_size_MHz": 1.72, "highest_NQR_line_MHz": 1.29}, "S1": {"Vzz_1e21_V_per_m2": 2.29, "asymmetry": 0.0, "isotope": "33S", "quadrupole_coupling_size_MHz": 3.84, "highest_NQR_line_MHz": 1.92}, "S2": {"Vzz_1e21_V_per_m2": -1.05, "asymmetry": 0.0, "isotope": "33S", "quadrupole_coupling_size_MHz": 1.77, "highest_NQR_line_MHz": 0.884}}}, "ground_state": {"method": "r²SCAN", "program": "dft", "energy_above_hull_meV_per_atom": 79, "magnetic_order": "none"}, "notes_on_the_results": {"notes": ["By Löwdin's projections, N's p orbital along the axis of Vzz holds 1.43 electrons, and the two across it 1.34 each on average. These counts move charge from anions to cations, so they compare only between sites with like neighbours, and to about 0.03 electron. In our tests an imbalance of under 0.2 electron followed the gradient poorly.", "At La1, La2, S1 and S2, a coarser mesh of k-points may change the gradient by up to a quarter, or by 0.04 × 10²¹ V/m² where it is small."]}, "run_times": {"this_property": ["r²SCAN single point with electric field gradients (8 atoms, 2,025 k-points): 9 s on 16 vCPUs (Intel Xeon).", "r²SCAN single point with electric field gradients (8 atoms, 972 k-points): 20 s on 4 vCPUs (Intel Xeon).", "r²SCAN single point (8 atoms, 432 k-points): 23 s on 4 vCPUs (Intel Xeon).", "Together these used 5.3 vCPU-minutes."]}}